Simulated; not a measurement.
{"formula": "La3Ni2Pd2Ge4", "space_group": "Immm", "property": "electric field gradients and quadrupole couplings", "method": {"name": "r²SCAN", "program": "our DFT code", "known_error": "In our tests on 74 crystals, 83 quadrupole couplings of various elements lay typically 10% from the measured ones, and within 25% four times in five, though small ones can be far off."}, "notes": ["The gradients are for atoms at rest. Vzz is the tensor's principal value of largest size. A coupling is the size of eQVzz/h, for the isotope's tabulated quadrupole moment Q (Stone, IAEA, INDC(NDS)-0833, 2021). A site's number counts its element's sites in the structure's order.", "The gradient at Pd is what is left of large parts that cancel. In our repeats of gradients over 0.3 × 10²¹ V/m² that passed our other checks, our DFT code's and VASP's sizes differed by over a quarter at 3 of 36 sites of Pd and 12 of 55 of Pt.", "The gradient at Ni is less sure than the known error says. In our repeats of gradients over 0.3 × 10²¹ V/m² that passed our other checks, our DFT code's and VASP's sizes differed by over a quarter at 17 of 48 sites of Ni and 12 of 44 of Ir, against 4% of all others."], "caution": "Some of these results are doubtful; see the notes after them.", "values": {"sites": {"La1": {"Vzz_1e21_V_per_m2": 4.25, "asymmetry": 0.55, "Vzz_axis": "along c", "isotope": "139La", "quadrupole_coupling_size_MHz": 21.2, "highest_NQR_line_MHz": 4.4}, "La2": {"Vzz_1e21_V_per_m2": -3.68, "asymmetry": 0.92, "Vzz_axis": "along a", "isotope": "139La", "quadrupole_coupling_size_MHz": 18.3, "highest_NQR_line_MHz": 3.57}, "Ni": {"Vzz_1e21_V_per_m2": -0.27, "asymmetry": 0.33, "isotope": "61Ni", "quadrupole_coupling_size_MHz": 1.05, "highest_NQR_line_MHz": 0.532}, "Pd": {"Vzz_1e21_V_per_m2": 17.7, "asymmetry": 0.2, "isotope": "105Pd", "quadrupole_coupling_size_MHz": 283, "highest_NQR_line_MHz": 84.1}, "Ge1": {"Vzz_1e21_V_per_m2": 5.91, "asymmetry": 0.7, "isotope": "73Ge", "quadrupole_coupling_size_MHz": 28.0, "highest_NQR_line_MHz": 4.48}, "Ge2": {"Vzz_1e21_V_per_m2": -1.92, "asymmetry": 0.32, "isotope": "73Ge", "quadrupole_coupling_size_MHz": 9.11, "highest_NQR_line_MHz": 1.51}}}, "structure": {"cell": {"a": 4.172, "b": 4.324, "c": 24.781}, "sites": [["La", "2a", 0, 0, 0], ["La", "4j", 0.5, 0, 0.3469], ["Ni", "4i", 0, 0, 0.2497], ["Pd", "4j", 0.5, 0, 0.1013], ["Ge", "4i", 0, 0, 0.4495], ["Ge", "4j", 0.5, 0, 0.2043]], "relaxed_in": "r²SCAN", "starting_structure": "a calculated one from the Open Quantum Materials Database"}, "ground_state": {"method": "r²SCAN", "program": "our DFT code", "energy_above_hull_meV_per_atom": 0, "magnetic_order": "none"}, "notes_on_the_results": {"notes": ["At Ni, Pd, Ge1 and Ge2, a coarser mesh of k-points may change the gradient by up to a quarter, or by 0.04 × 10²¹ V/m² where it is small.", "Where the asymmetry is near 1, Vzz's sign and axis say little."]}, "run_times": {"this_property": ["Our DFT code, r²SCAN single point with electric field gradients (11 atoms, 880 k-points): 21 s on 16 vCPUs (AMD EPYC).", "Our DFT code, r²SCAN single point with electric field gradients (11 atoms, 400 k-points): 37 s on 4 vCPUs (AMD EPYC).", "Together these used 8.1 vCPU-minutes."]}}